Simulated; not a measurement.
{"formula": "Cs2LiLaAt6", "space_group": "Fm-3m", "property": "band gap", "method": {"name": "HSE06, without phonons or spin–orbit coupling, but for the values that name the coupling", "program": "dft", "known_error": "We have no test against measurement on compounds of At, and in our tests on ten ionic halides to which it gave 4 to 6 eV, HSE06 was 1.1 to 2.6 eV narrower than the measured band gap."}, "notes": ["The change that spin–orbit coupling makes to the gap is from HSE06 made self-consistent with it.", "The remaining notes are on the crystal's structure and ground state.", "Nearly all the compounds of At from which the hull is built are copies of like elements' compounds, so a missing competing phase is likelier than usual.", "Spin–orbit coupling, left out unless a result names it, is strong in At. In our r²SCAN tests it raised four astatides' formation energies by 0.2 eV per At atom, lowered KAtF₄'s by as much, and narrowed the astatides' gaps by up to 0.9 eV."], "structure": {"cell": {"a": 12.412}, "sites": [["Cs", "8c", 0.25, 0.25, 0.25], ["Li", "4a", 0, 0, 0], ["La", "4b", 0.5, 0.5, 0.5], ["At", "24e", 0.2416, 0, 0]], "relaxed_in": "r²SCAN+rVV10", "starting_structure": "a guess, made by putting other elements into another crystal's structure, with its cell estimated from like compounds, by learned potentials and a fit to DFT's volumes"}, "values": {"band_gap_eV": 3.58, "gap_type": "direct", "valence_top_at": "Γ", "conduction_bottom_at": "Γ", "least_direct_gap_eV": 3.58, "band_gap_with_spin_orbit_eV": 2.92, "least_direct_gap_with_spin_orbit_eV": 2.92}, "ground_state": {"method": "r²SCAN+rVV10", "program": "dft", "energy_above_hull_meV_per_atom": 23, "band_gap_eV": 3.12, "band_gap_with_spin_orbit_eV": 2.56, "magnetic_order": "none"}, "run_times": {"this_property": ["HSE06 single point with band energies (10 atoms, 16 k-points, bands at 2 k-points): 77 s on 16 vCPUs (Intel Xeon).", "HSE06 single point (10 atoms, 2×2×2 k-mesh): 11 s on 16 vCPUs (Intel Xeon).", "HSE06+SOC single point (10 atoms, 2×2×2 k-mesh): 2.9 min on 16 vCPUs (Intel Xeon).", "Together these used 69 vCPU-minutes."]}}